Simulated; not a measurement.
{"formula": "CaNi4Ga6", "space_group": "P-6m2", "property": "optical response and colour of a metal", "method": {"name": "r²SCAN", "program": "dft", "known_error": "In our tests on 21 metals, its reflectance near 633 nm missed the measured one by 4 percentage points in the median, but by 19 to 28 in copper, TiN and AuAl₂, and in an earlier test by 38 in VN."}, "notes": ["The spectrum is that of independent particles, without local fields or spin–orbit coupling. The free electrons' damping isn't calculated, but taken as 0.1 eV. The transitions between bands are smeared by 0.1 eV, and their lifetimes, which would smooth peaks and dips, are left out.", "A reflectance is a flat surface's at normal incidence, and the colour is that of its mirror reflection in daylight. They and ε are means over polarisations. The film is free-standing and has that mean ε, and the sunlight is AM1.5G. The sphere is far smaller than the wavelength, and a value for a range is a mean over photon energy. The dip is the lowest clear local minimum from 390 to 750 nm, and its place is only rough.", "The lowest plasmon is taken as the first energy at which ε₁ rises through zero with an ε₂ under 2, or under 5 if that zero is sharp. The strongest peak of energy loss can lie far higher. Over 8 eV ε₁ often grazes zero, so the plasmon can be many eV wide, and another zero could have counted. Its energy hasn't been tested against measurement."], "structure": {"cell": {"a": 6.891, "c": 3.92}, "sites": [["Ca", "1a", 0, 0, 0], ["Ni", "1c", "1/3", "2/3", 0], ["Ni", "3k", 0.7878, 0.2122, 0.5], ["Ga", "3j", 0.5342, 0.4658, 0], ["Ga", "3k", 0.1982, 0.8018, 0.5]], "relaxed_in": "r²SCAN", "starting_structure": "a calculated one from the Alexandria database"}, "values": {"unscreened_plasma_energy_of_free_electrons_eV": 5.05, "least_unscreened_plasma_energy_over_polarisations_eV": 3.64, "polarisation_of_plasmon_and_onset": "along c", "lowest_plasmon_eV": 14.39, "interband_onset_eV": null, "reflectance_percent": {"450 nm": 47, "550 nm": 61, "633 nm": 66, "650 nm": 67}, "permittivity_at_633_nm": {"ε1": -10, "ε2": 19}, "dip_in_reflectance": {"wavelength_nm": 410, "reflectance_percent": 43}, "interband_ε2": {"0.5 eV": 73, "0.75 eV": 75, "1 eV": 44, "1.25 eV": 36, "1.5 eV": 26, "2 eV": 18, "3 eV": 11, "5 eV": 8.4}, "plasmonic_quality_−ε1/ε2_at_633_nm": 0.54, "colour_CIELAB": {"L*": 83, "a*": -1, "b*": 14, "C*": 14}, "sunlight_absorbed_by_an_opaque_piece_percent": 33, "daylight_through_a_10_nm_film_percent": 28, "width_of_hyperbolic_range_eV": 0.0, "absorption_of_a_small_sphere_in_water_um2_per_um3": {"400 to 700 nm": 20, "700 to 1350 nm": 3.7}, "mean_interband_ε2_from_800_to_2500_nm": 50}, "ground_state": {"method": "r²SCAN", "program": "dft", "energy_above_hull_meV_per_atom": 70, "magnetic_order": "none"}, "notes_on_the_results": {"notes": ["The free electrons' plasma energy is 5.05 eV (3.6 across c and 7.1 along c). The plasmon is given for light polarised along c, where the crystal conducts best. That polarisation's ε₁ first rises through zero at 2.74 eV, but with an ε₂ of 7.3 that is too damped to count as a plasmon. The lowest zero that is sharp, or has little loss, is the plasmon at 14.39 eV.", "Up to 8 eV, the mean ε₂ of the transitions between bands has a local peak of 13 at 3.4 eV. For light polarised along c, the ε₂ of the transitions between bands is already over 1 at 0.3 eV, the lowest energy that is looked at, so no onset is given. A clear window, in which it stays under 1 just above the plasmon, is looked for only where the plasmon lies under 5 eV.", "At 633 nm, depending on the polarisation, it reflects 65% across c and 68% along c, a contrast of 3 points.", "Between 0.5 and 5 eV, a small sphere of it in water absorbs with its most prominent peak at 2.58 eV, where its cross-section for each volume is 28 μm² per μm³ and ε is −2.5 + 6.7i for the polarisation that absorbs most. By 5 eV that cross-section has risen further, to 64. The sphere's plasmon needs ε₁ near −3.5 and a small ε₂.", "From 2.74 eV to 3.56 eV, ε₁ is negative for one polarisation and positive for another, and that is the widest of several such stretches. But to count as hyperbolic it has to be larger in size than ε₂ in both, and no such range is 0.05 eV wide. Within that stretch it comes nearest at 2.92 eV, where ε is −2.6 + 13i across c and 1.8 + 8.1i along c."]}, "run_times": {"this_property": ["r²SCAN single point with independent-particle optics (11 atoms, 539 k-points, 158 bands, k·p interpolation between the k-points): 2.3 min on 4 vCPUs (AMD EPYC)."]}}